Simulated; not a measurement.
{"formula": "SrIn2Ga2", "space_group": "I4/mmm", "property": "plasma frequency and Fermi velocity", "method": {"name": "r²SCAN", "program": "The DFT code and BoltzTraP2 26.3.1", "known_error": "In our tests on 28 metals, its plasma frequencies missed the measured ones by 13% in the median and were mostly too high, most of all in the magnets Fe and FeSn, at 1.7 and 2.6 times the measured."}, "notes": ["BoltzTraP2 interpolated the bands from 14850 irreducible k-points. The sums over the Fermi surface are at 300 K, without spin–orbit coupling. The plasma frequency is Drude's, unscreened. All electrons are taken to have one mean free path λ, which isn't calculated. Correlations that make electrons heavier are left out."], "caution": "The crystal's structure or ground state is in some doubt; see the notes after the results.", "structure": {"cell": {"a": 4.718, "c": 11.45}, "sites": [["Sr", "2a", 0, 0, 0], ["In", "4e", 0, 0, 0.3774], ["Ga", "4d", 0, 0.5, 0.25]], "relaxed_in": "r²SCAN", "starting_structure": "a calculated one from the Alexandria database"}, "values": {"plasma_frequency_eV": 4.99, "rms_fermi_velocity_1e5_m_per_s": 9.16, "resistivity_times_mean_free_path_1e-16_ohm_m2": 19.5, "lowest_plasma_frequency_eV": 3.51, "highest_plasma_frequency_eV": 5.58, "resistivity_times_mean_free_path_along_best_axis_1e-16_ohm_m2": 16.0, "resistivity_times_mean_free_path_along_worst_axis_1e-16_ohm_m2": 34.6}, "ground_state": {"method": "r²SCAN", "program": "dft", "energy_above_hull_meV_per_atom": 57, "magnetic_order": "none"}, "notes_on_the_results": {"notes": ["The plasma frequency is 5.58 eV in the ab plane and 3.51 along c, with a root mean square of 4.99. On their own k-mesh, these sums have 0.29 states per eV and atom at the Fermi level.", "The resistivity times λ is 16.0 × 10⁻¹⁶ Ω m² in the ab plane and 34.6 along c, with a harmonic mean of 19.5.", "The remaining notes are on the crystal's structure and ground state.", "Another structure of this formula, one built by analogy with a form of SrGa₂Al₂, in space group I4/mmm too but with its atoms arranged differently, lies 53 meV per atom below the crystal."]}, "run_times": {"this_property": ["r²SCAN single point with band energies, 8 runs (5 atoms, 400 k-points): from 10 s (bands at 65 k-points) to 27 s (bands at 320 k-points) on 4 vCPUs (AMD EPYC), summing to 2.7 min.", "r²SCAN single point with band energies, 9 runs (5 atoms, 400 k-points): from 10 s (bands at 387 k-points) to 35 s (bands at 3,712 k-points) on 16 vCPUs (AMD EPYC), summing to 3.5 min.", "BoltzTraP2, band interpolation and Boltzmann transport, 5 runs (5 atoms, 4 bands): from 7 s (153 irreducible k-points) to 54 s (2,616 irreducible k-points) on 4 vCPUs (AMD EPYC), summing to 89 s.", "BoltzTraP2, band interpolation and Boltzmann transport, 2 runs (5 atoms, 4 bands): 3.5 min (6,902 irreducible k-points) and 19 min (14,850 irreducible k-points) on 32 vCPUs (Intel Xeon).", "Together these used 13 vCPU-hours."]}}